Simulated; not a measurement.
{"material": "WTeS on Mo₀.₅W₀.₅Te₂", "family": "stacked monolayers of transition-metal dichalcogenides", "design": {"first": "Mo0.5W0.5Te2", "second": "WTeS"}, "what": "The band offsets of one monolayer on another. The barrier for an electron is the second sheet's conduction edge less the first's, and for a hole the first's valence edge less the second's. Where a sheet's two faces are of different elements, the one named last faces the other sheet. A polar sheet's free structure may be given either way up. No sheet's stability was tested. Structures are Cartesian, in Å.", "method": "Each free sheet is relaxed in r²SCAN+rVV10 within its structure type, after a rough relaxation in PBEsol. Its band edges against the vacuum are HSE06's, with r²SCAN's shift by spin–orbit coupling. A slightly strained common cell, relaxed in r²SCAN+rVV10, adds the dipole that joining makes. It stands for a twisted or incommensurate stack, on which the spacing and binding depend. The sheets' mixing of states and screening of each other are left out, as are excitons, and an alloy is one ordered cell. All is in VASP, without spin polarisation.", "check_against_measurements": {"summary": "Five measured barriers for electrons, all between dichalcogenides of Mo, W or Pt, were missed by 0.07 eV on average, and the difference between two that share a sheet by 0.13 eV, against 0.29 for predicting no change. Three are differences of excitons' energies that neglect their binding, so are probably too small (Baranowski 2017, Catanzaro 2023, Zhao 2024), one is converted from a valence offset (Li 2021, with Goryca 2019's gaps), and the only one from tunnelling spectra was missed by 0.26 eV (Zhang 2025). No polar sheet, no sheet of Zr, Hf or Pd, and no gap or binding energy was checked.", "properties": {"barrier for electrons": {"bar": "missed, with only five measured junctions and four independent changes, where it asks for six of each (their error in a change was 0.13 eV, against 0.29 for predicting none)", "least_change_taken_as_resolved": "0.3 eV"}}, "failed": {"barrier for holes": "an error in a change of 1.12 eV, against a bar of 0.35 and 1.07 for predicting no change, mostly through three doubtful measurements among nine"}}, "warnings": ["The telluride alloy is in its prismatic form. Grown crystals with over about 8% of W are distorted semimetals instead (Rhodes et al., arXiv:1610.02480)."], "first": {"name": "Mo0.5W0.5Te2", "formula": "MoWTe4", "structure_type": "trigonal prisms, with the metals ordered in a 2×2 cell", "edges_against_the_facing_vacuum_eV": {"r2SCAN": {"valence": -4.936, "conduction": -3.776}, "HSE06": {"valence": -5.115, "conduction": -3.632}, "HSE06_with_spin_orbit_shift": {"valence": -4.917, "conduction": -3.631}}, "edges_in_this_cell's_zone": ["K", "K"], "gap_eV": 1.286, "least_direct_gap_eV": 1.286, "vacuum_rise_from_far_to_facing_side_eV": 0.0, "before_relaxing": {"symbols": ["Te", "Mo", "Te", "Te", "Mo", "Te", "Te", "W", "Te", "Te", "W", "Te"], "cell": [[7.1788, 0.0, 0.0], [-3.5894, 6.217023, 0.0], [0.0, 0.0, 17.58497]], "positions": [[0.0, 2.072341, 7.0], [0.0, 0.0, 8.792485], [0.0, 2.072341, 10.58497], [-1.7947, 5.180853, 7.0], [-1.7947, 3.108512, 8.792485], [-1.7947, 5.180853, 10.58497], [3.5894, 2.072341, 7.0], [3.5894, 0.0, 8.792485], [3.5894, 2.072341, 10.58497], [1.7947, 5.180853, 7.0], [1.7947, 3.108512, 8.792485], [1.7947, 5.180853, 10.58497]]}, "relaxed": {"symbols": ["Te", "Mo", "Te", "Te", "Mo", "Te", "Te", "W", "Te", "Te", "W", "Te"], "cell": [[7.086138, -5.8e-05, 0.0], [-3.543119, 6.136863, 0.0], [0.0, 0.0, 17.595592]], "positions": [[-0.000896, 2.045103, 7.0], [0.002971, 0.001715, 8.797796], [-0.000896, 2.045103, 10.595592], [-1.772456, 5.113535, 7.0], [-1.768588, 3.070147, 8.797796], [-1.772456, 5.113535, 10.595592], [3.544124, 2.046201, 7.002349], [-0.003405, 6.134897, 8.797796], [3.544124, 2.046201, 10.593243], [1.772564, 5.114632, 7.002349], [1.768154, 3.066465, 8.797796], [1.772564, 5.114632, 10.593243]]}}, "second": {"name": "WTeS", "formula": "WTeS", "structure_type": "trigonal prisms, like MoS₂", "edges_against_the_facing_vacuum_eV": {"r2SCAN": {"valence": -5.868, "conduction": -4.512}, "HSE06": {"valence": -6.12, "conduction": -4.383}, "HSE06_with_spin_orbit_shift": {"valence": -6.078, "conduction": -4.428}}, "edges_in_this_cell's_zone": ["0.06 Å⁻¹ from Γ", "K"], "gap_eV": 1.649, "least_direct_gap_eV": 1.746, "vacuum_rise_from_far_to_facing_side_eV": 1.481, "before_relaxing": {"symbols": ["S", "W", "Te"], "cell": [[3.1702, 0.0, 0.0], [-1.5851, 2.745474, 0.0], [0.0, 0.0, 17.635568]], "positions": [[0.0, 1.830316, 7.0], [0.0, 0.0, 8.583144], [0.0, 1.830316, 10.635568]]}, "relaxed": {"symbols": ["S", "W", "Te"], "cell": [[3.349885, 0.0, 0.0], [-1.674943, 2.901086, 0.0], [0.0, 0.0, 17.371237]], "positions": [[-0.0, 1.934057, 7.0], [-0.0, 0.0, 8.476005], [-0.0, 1.934057, 10.371237]]}}, "alignment": "type II, with electrons in WTeS and holes in Mo₀.₅W₀.₅Te₂, 0.62 eV apart", "barriers_from_first_into_second_eV": {"electron": -0.665, "hole": 1.028}, "stack": {"principal_strains": [[-0.0079, -0.0079], [0.0081, 0.0081]], "spacing_A": 3.603, "rigid_binding_meV_per_A2": 17.8, "rise_of_second_sheet_by_the_dipole_eV": 0.133, "before_relaxing": {"symbols": ["Te", "Mo", "Te", "Te", "Mo", "Te", "Te", "W", "Te", "Te", "W", "Te", "Te", "Mo", "Te", "Te", "Mo", "Te", "Te", "W", "Te", "Te", "W", "Te", "Te", "Mo", "Te", "Te", "Mo", "Te", "Te", "W", "Te", "Te", "W", "Te", "S", "W", "Te", "S", "W", "Te", "S", "W", "Te", "S", "W", "Te", "S", "W", "Te", "S", "W", "Te", "S", "W", "Te", "S", "W", "Te", "S", "W", "Te", "S", "W", "Te", "S", "W", "Te", "S", "W", "Te", "S", "W", "Te"], "cell": [[12.176317, 0.0, 0.0], [-6.08807, 10.54495, 0.0], [0.0, 0.0, 24.458829]], "positions": [[2.028941, 7.030839, 7.0], [0.00176, 7.027019, 8.797796], [2.028941, 7.030839, 10.595592], [5.073035, 8.788331, 7.0], [3.045855, 8.78451, 8.797796], [5.073035, 8.788331, 10.595592], [2.030029, 3.51392, 7.002349], [6.086296, 7.033295, 8.797796], [2.030029, 3.51392, 10.593243], [5.074123, 5.271412, 7.002349], [3.042201, 5.275804, 8.797796], [5.074123, 5.271412, 10.593243], [2.028882, 0.000872, 7.0], [-6.086369, 10.542003, 8.797796], [2.028882, 0.000872, 10.595592], [5.072977, 1.758365, 7.0], [3.045796, 1.754544, 8.797796], [5.072977, 1.758365, 10.595592], [-4.0581, 7.028903, 7.002349], [6.086237, 0.003328, 8.797796], [-4.0581, 7.028903, 10.593243], [-1.014006, 8.786396, 7.002349], [-3.045928, 8.790787, 8.797796], [-1.014006, 8.786396, 10.593243], [8.11707, 3.515856, 7.0], [6.08989, 3.512036, 8.797796], [8.11707, 3.515856, 10.595592], [-1.015153, 5.273348, 7.0], [-3.042333, 5.269527, 8.797796], [-1.015153, 5.273348, 10.595592], [2.030088, 10.543887, 7.002349], [-0.001892, 3.518312, 8.797796], [2.030088, 10.543887, 10.593243], [-1.014065, 1.756429, 7.002349], [9.130331, 1.760821, 8.797796], [-1.014065, 1.756429, 10.593243], [8.739767, 1.251534, 14.087592], [10.144738, 2.60345, 15.563597], [8.739767, 1.251534, 17.458829], [6.398188, 3.684984, 14.087592], [7.803159, 5.0369, 15.563597], [6.398188, 3.684984, 17.458829], [5.461521, 0.440384, 14.087592], [6.866492, 1.7923, 15.563597], [5.461521, 0.440384, 17.458829], [4.056609, 6.118434, 14.087592], [5.46158, 7.47035, 15.563597], [4.056609, 6.118434, 17.458829], [3.119942, 2.873834, 14.087592], [4.524913, 4.22575, 15.563597], [3.119942, 2.873834, 17.458829], [-3.904795, 10.174184, 14.087592], [3.588246, 0.98115, 15.563597], [-3.904795, 10.174184, 17.458829], [1.71503, 8.551884, 14.087592], [3.120001, 9.9038, 15.563597], [1.71503, 8.551884, 17.458829], [0.778363, 5.307284, 14.087592], [2.183334, 6.6592, 15.563597], [0.778363, 5.307284, 17.458829], [-0.158304, 2.062684, 14.087592], [1.246667, 3.4146, 15.563597], [-0.158304, 2.062684, 17.458829], [4.993276, 9.363034, 14.087592], [0.31, 0.17, 15.563597], [4.993276, 9.363034, 17.458829], [-1.563216, 7.740734, 14.087592], [-0.158245, 9.09265, 15.563597], [-1.563216, 7.740734, 17.458829], [9.676434, 4.496134, 14.087592], [-1.094912, 5.84805, 15.563597], [9.676434, 4.496134, 17.458829], [7.334855, 6.929584, 14.087592], [-3.436491, 8.2815, 15.563597], [7.334855, 6.929584, 17.458829]]}, "relaxed": {"symbols": ["Te", "Mo", "Te", "Te", "Mo", "Te", "Te", "W", "Te", "Te", "W", "Te", "Te", "Mo", "Te", "Te", "Mo", "Te", "Te", "W", "Te", "Te", "W", "Te", "Te", "Mo", "Te", "Te", "Mo", "Te", "Te", "W", "Te", "Te", "W", "Te", "S", "W", "Te", "S", "W", "Te", "S", "W", "Te", "S", "W", "Te", "S", "W", "Te", "S", "W", "Te", "S", "W", "Te", "S", "W", "Te", "S", "W", "Te", "S", "W", "Te", "S", "W", "Te", "S", "W", "Te", "S", "W", "Te"], "cell": [[12.176317, 0.0, 0.0], [-6.08807, 10.54495, 0.0], [0.0, 0.0, 24.571743]], "positions": [[2.028307, 7.031831, 7.00048], [0.002345, 7.026632, 8.80951], [2.029311, 7.029561, 10.621569], [5.072582, 8.789013, 7.000116], [3.044979, 8.783092, 8.808216], [5.073163, 8.784888, 10.613079], [2.030295, 3.512933, 7.003084], [6.08722, 7.032163, 8.808197], [2.027842, 3.514536, 10.61741], [5.074791, 5.270637, 7.003058], [3.042097, 5.276384, 8.809238], [5.077246, 5.267912, 10.617588], [2.028393, 0.001624, 7.0], [6.089138, 10.541615, 8.806465], [2.027121, 0.005133, 10.611439], [5.072266, 1.75942, 7.000309], [3.046188, 1.755997, 8.807559], [5.072551, 1.762289, 10.620588], [8.118786, 7.028143, 7.002708], [6.085771, 0.00488, 8.808402], [8.123479, 7.027956, 10.612871], [-1.013655, 8.785261, 7.003048], [-3.045074, 8.79148, 8.808133], [-1.011175, 8.789718, 10.616649], [8.116679, 3.516599, 7.000549], [6.090689, 3.511616, 8.808042], [8.116773, 3.515727, 10.622047], [-1.015439, 5.274137, 7.000627], [9.135176, 5.268318, 8.808125], [-1.016145, 5.274875, 10.621724], [2.030817, 10.542852, 7.003093], [-0.003103, 3.519057, 8.809707], [2.028844, 10.541539, 10.618113], [11.162812, 1.75551, 7.002838], [9.128924, 1.760625, 8.808756], [11.157691, 1.753824, 10.614186], [8.741199, 1.253345, 14.216707], [10.144758, 2.603813, 15.685958], [8.739697, 1.251479, 17.570434], [6.396522, 3.684917, 14.215484], [7.802792, 5.03585, 15.685394], [6.398475, 3.685208, 17.570055], [5.463551, 0.436494, 14.21736], [6.866815, 1.792228, 15.684768], [5.461245, 0.440543, 17.570533], [4.051296, 6.121596, 14.218475], [5.459615, 7.470613, 15.687539], [4.057052, 6.11844, 17.5709], [3.122781, 2.873241, 14.218827], [4.525751, 4.226466, 15.685637], [3.119893, 2.87369, 17.570427], [-3.903135, 10.170708, 14.22845], [3.590236, 0.98096, 15.68588], [-3.904896, 10.174321, 17.571233], [1.714448, 8.553226, 14.217392], [3.118893, 9.904928, 15.686651], [1.715043, 8.552117, 17.570574], [0.779776, 5.308692, 14.216236], [2.182615, 6.660067, 15.686916], [0.778379, 5.307066, 17.570591], [-0.153907, 2.065691, 14.222973], [1.248312, 3.415426, 15.686839], [-0.158225, 2.062147, 17.570763], [4.99179, 9.366549, 14.226871], [0.309919, 0.170417, 15.687583], [4.99352, 9.363049, 17.571743], [-1.563423, 7.735792, 14.22026], [-0.158323, 9.092316, 15.6864], [-1.563454, 7.740952, 17.570843], [-2.499556, 4.496929, 14.216436], [-1.094689, 5.846545, 15.686884], [-2.499982, 4.496006, 17.570446], [7.328904, 6.929184, 14.224612], [-3.4367, 8.279751, 15.687592], [7.3349, 6.929646, 17.570901]]}}, "run_times": ["r²SCAN+rVV10 relaxation of a free sheet in VASP, on 5×5 k-points (12 atoms): 1,898 s on 16 vCPUs (Intel Xeon).", "r²SCAN and HSE06 bands of a free sheet in VASP, on 6×6 k-points (12 atoms): 557 s on 60 vCPUs (Intel Xeon).", "r²SCAN bands of a free sheet with spin–orbit coupling in VASP, on 6×6 k-points (12 atoms): 683 s on 60 vCPUs (Intel Xeon).", "r²SCAN+rVV10 relaxation of a free sheet in VASP, on 10×10 k-points (3 atoms): 247 s on 16 vCPUs (Intel Xeon).", "r²SCAN and HSE06 bands of a free sheet in VASP, on 18×18 k-points (3 atoms): 421 s on 16 vCPUs (AMD EPYC).", "r²SCAN bands of a free sheet with spin–orbit coupling in VASP, on 36×36 k-points (3 atoms): 406 s on 16 vCPUs (Intel Xeon).", "r²SCAN+rVV10 search for the stack's spacing in VASP, on 2×2 k-points (75 atoms): 987 s on 60 vCPUs (Intel Xeon).", "r²SCAN+rVV10 relaxation of the stack in VASP, on 2×2 k-points (75 atoms): 832 s on 60 vCPUs (Intel Xeon).", "r²SCAN+rVV10 energy and dipole of the stack in VASP, on 2×2 k-points (75 atoms): 1,169 s on 60 vCPUs (Intel Xeon).", "r²SCAN+rVV10 energy and dipole of the stack's lower sheet in VASP, on 2×2 k-points (36 atoms): 1,065 s on 60 vCPUs (AMD EPYC).", "r²SCAN+rVV10 energy and dipole of the stack's upper sheet in VASP, on 2×2 k-points (39 atoms): 746 s on 60 vCPUs (AMD EPYC)."]}